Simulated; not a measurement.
{"material": "amorphous Si₅₆Zr₂₂Ge₁₃Al₉ oxide", "family": "silicate glasses and oxynitrides", "design": {"base": "Si", "second": "Al", "second_percent": 9, "third": "Ge", "third_percent": 13, "fourth": "Zr", "fourth_percent": 22, "nitrogen": 0}, "nominal_atomic_percent": {"Al": 3.05, "Ge": 4.4, "O": 66.16, "Si": 18.95, "Zr": 7.45}, "method": "One cell of this glass, which learned potentials quenched from the melt and DFT then relaxed. One cell's values scatter about the glass's. Springs kept the hot anions from pairing. So fast a quench leaves more disorder than a real glass has, and the composition may really crystallise or unmix. VASP then calculated the cells in r²SCAN+rVV10 at one k-point, without spin. A cell counts as relaxed if no force is over 0.15 eV/Å. A learned potential proposes how the ions follow a strain or a field, and directions in which it slides are pinned. That can leave one cell's modulus a fifth too high. The moduli are Voigt's averages, an upper bound. Neighbours are counted within 1.32 times the cation's usual distance to its three nearest anions, and their means are over the cations. The mean bond length averages each kind of bond's median. The formation energy is from the elements' crystals and molecules, whose runs had their own cutoff and k-meshes, with no correction. The electrons' responses are plain r²SCAN's. The spectrum is of independent electrons on a finer mesh, with the empty bands raised by HSE06's shift. Tauc's line is fitted where α is 30,000 to 200,000 per cm, and no gap is given where it ends well below the cells' lowest transitions. The index is at 633 nm, from ε∞ in a finite field, with that spectrum's dispersion.", "check_against_measurements": {"summary": "Against measurements on dense films and bulk glasses of oxides and oxynitrides, this method's mean error, and its root-mean-square error in a change, were: density 1% low and 5% (45 cases); Young's modulus 18% low and 21% (29 cases); index 1% high and 3% (34 cases); dielectric constant κ 3% low and 37% (76 cases); Tauc gap 13% low and 23% (31 cases, and 1 with no value). Over amorphous materials of all sorts, they were 1% high and 2% for 50 bond lengths, and 1% high and 13% for 53 coordination numbers. No formation energy or thermal conductivity was compared.", "properties": {"density": {"bar": "met", "least_change_taken_as_resolved": "12%"}, "Young's modulus": {"bar": "missed, with an error in a change of 21% (23% among films), against a bar of 11% and 64% for predicting no change", "least_change_taken_as_resolved": "26%"}, "refractive index": {"bar": "missed, with an error in a change of 4.1% among films, against a bar of 3.5% and 19% for predicting no change", "least_change_taken_as_resolved": "7%"}, "dielectric constant κ": {"bar": "missed, with an error in a change of 37% (45% among films), against a bar of 15% and 90% for predicting no change", "least_change_taken_as_resolved": "45%"}, "Tauc gap": {"bar": "missed, with an error in a change of 23%, against a bar of 9% and 39% for predicting no change", "least_change_taken_as_resolved": "26%"}, "mean bond length": {"bar": "missed, with an error in a change of 2.7% among films, against a bar of 2% and 22% for predicting no change", "least_change_taken_as_resolved": "4%"}, "mean coordination number": {"bar": "missed, with an error in a change of 13% (15% among films), against a bar of 10% and 69% for predicting no change", "least_change_taken_as_resolved": "17%"}}}, "atoms_in_the_cell": {"Al": 4, "Ge": 4, "O": 66, "Si": 19, "Zr": 7}, "density_g_per_cm3": 3.114, "youngs_modulus_gpa": 80.63, "mean_coordination": 4.471, "mean_bond_length_angstrom": 1.774, "formation_energy_ev_per_atom": -2.935, "bulk_modulus_gpa": 58.08, "shear_modulus_gpa": 31.779, "failures": [], "structure_from_the_learned_potential": {"cubic_cell_side_angstrom": 11.203, "positions_angstrom": {"Al": [[6.334, 8.108, 0.688], [0.807, 4.23, 7.602], [10.693, 3.477, 10.752], [4.459, 9.23, 3.21]], "Ge": [[7.518, 9.442, 7.55], [10.397, 7.393, 3.04], [7.461, 3.934, 9.623], [5.343, 3.805, 0.254]], "O": [[5.41, 3.303, 6.077], [4.315, 2.524, 3.792], [11.035, 4.535, 6.223], [6.741, 0.544, 1.414], [3.973, 3.149, 10.646], [2.723, 8.162, 0.383], [2.007, 5.734, 3.733], [8.984, 9.933, 8.27], [10.172, 9.082, 3.209], [6.697, 2.88, 8.442], [7.637, 9.285, 0.733], [1.472, 9.85, 2.03], [10.556, 10.076, 0.012], [10.464, 6.384, 4.454], [7.328, 7.751, 8.218], [11.01, 5.413, 0.183], [2.166, 8.239, 7.642], [5.302, 7.823, 10.51], [9.383, 6.545, 6.873], [3.384, 6.873, 9.437], [4.465, 5.986, 4.139], [6.129, 5.002, 10.395], [8.97, 3.862, 10.354], [1.911, 3.338, 2.995], [6.998, 2.555, 4.262], [7.665, 7.348, 3.938], [5.51, 0.495, 10.372], [10.6, 3.238, 1.413], [0.739, 7.246, 2.032], [3.593, 9.629, 9.563], [2.536, 1.027, 5.21], [3.188, 7.989, 2.849], [6.616, 6.697, 1.583], [5.268, 0.733, 5.4], [1.244, 2.592, 7.856], [5.432, 9.371, 1.75], [5.473, 8.723, 4.496], [4.362, 1.852, 7.972], [0.786, 7.081, 9.505], [9.497, 2.795, 3.693], [0.37, 0.042, 8.469], [9.383, 0.831, 1.816], [7.469, 5.376, 8.387], [4.767, 4.673, 8.083], [6.121, 10.349, 7.959], [7.728, 4.762, 2.995], [9.232, 6.646, 1.996], [3.689, 10.121, 6.513], [2.946, 5.178, 1.351], [1.419, 3.387, 0.022], [5.358, 4.124, 1.9], [4.723, 7.671, 7.27], [2.944, 1.471, 1.251], [11.074, 4.598, 9.091], [0.33, 1.112, 2.883], [9.444, 6.727, 9.54], [8.187, 0.71, 10.276], [3.691, 10.683, 3.729], [10.867, 1.854, 9.949], [7.745, 9.187, 5.847], [7.428, 9.995, 3.359], [6.725, 2.702, 11.132], [2.902, 7.904, 5.289], [2.313, 1.268, 9.872], [1.983, 5.529, 7.636], [8.583, 4.567, 5.367]], "Si": [[3.784, 0.037, 5.292], [2.643, 2.312, 11.107], [8.179, 3.655, 4.088], [0.947, 1.463, 8.932], [3.094, 6.823, 4.138], [6.854, 1.06, 11.063], [10.857, 6.001, 9.898], [10.205, 2.066, 2.442], [6.93, 10.224, 1.844], [5.523, 2.255, 4.86], [7.754, 6.334, 2.641], [3.448, 8.489, 6.687], [2.004, 6.864, 8.47], [7.079, 8.789, 4.442], [8.529, 6.609, 8.222], [3.705, 8.249, 10.324], [1.942, 8.358, 1.768], [9.89, 5.488, 5.709], [5.255, 3.161, 7.682]], "Zr": [[5.45, 6.385, 8.64], [2.357, 1.404, 3.189], [10.699, 10.495, 1.895], [1.117, 4.817, 1.716], [3.787, 4.409, 3.071], [4.566, 0.028, 8.768], [9.902, 11.056, 9.642]]}}, "structure_relaxed_by_dft": {"cubic_cell_side_angstrom": 11.188, "positions_angstrom": {"Al": [[6.334, 8.114, 0.677], [0.809, 4.218, 7.594], [10.682, 3.471, 10.736], [4.457, 9.221, 3.195]], "Ge": [[7.49, 9.436, 7.545], [10.376, 7.372, 3.029], [7.442, 3.922, 9.615], [5.327, 3.834, 0.264]], "O": [[5.399, 3.3, 6.056], [4.303, 2.496, 3.784], [11.02, 4.518, 6.218], [6.723, 0.567, 1.418], [3.98, 3.147, 10.625], [2.733, 8.152, 0.391], [1.998, 5.729, 3.723], [8.959, 9.909, 8.279], [10.159, 9.06, 3.223], [6.675, 2.87, 8.426], [7.641, 9.291, 0.728], [1.478, 9.846, 2.046], [10.559, 10.046, 0.022], [10.438, 6.336, 4.423], [7.31, 7.736, 8.203], [10.989, 5.403, 0.193], [2.151, 8.227, 7.644], [5.304, 7.837, 10.485], [9.377, 6.539, 6.857], [3.387, 6.862, 9.429], [4.462, 5.983, 4.141], [6.115, 5.022, 10.384], [8.965, 3.859, 10.327], [1.919, 3.338, 2.975], [6.989, 2.541, 4.245], [7.662, 7.339, 3.93], [5.501, 0.512, 10.358], [10.583, 3.226, 1.402], [0.739, 7.237, 2.021], [3.57, 9.62, 9.542], [2.525, 1.025, 5.214], [3.183, 7.981, 2.854], [6.594, 6.697, 1.573], [5.265, 0.722, 5.398], [1.25, 2.58, 7.841], [5.429, 9.371, 1.737], [5.465, 8.711, 4.483], [4.326, 1.864, 7.944], [0.791, 7.061, 9.504], [9.489, 2.795, 3.69], [0.379, 0.026, 8.46], [9.362, 0.815, 1.824], [7.464, 5.359, 8.371], [4.755, 4.675, 8.067], [6.091, 10.34, 7.952], [7.732, 4.76, 2.989], [9.211, 6.652, 1.964], [3.676, 10.109, 6.514], [2.974, 5.177, 1.342], [1.425, 3.38, 0.023], [5.364, 4.092, 1.924], [4.714, 7.668, 7.259], [2.952, 1.463, 1.25], [11.07, 4.586, 9.086], [0.334, 1.122, 2.869], [9.426, 6.721, 9.527], [8.188, 0.728, 10.276], [3.689, 10.67, 3.728], [10.868, 1.844, 9.945], [7.734, 9.178, 5.843], [7.425, 9.989, 3.355], [6.713, 2.725, 11.109], [2.878, 7.896, 5.288], [2.327, 1.256, 9.859], [1.988, 5.512, 7.624], [8.556, 4.551, 5.375]], "Si": [[3.778, 0.033, 5.294], [2.653, 2.308, 11.092], [8.166, 3.648, 4.084], [0.956, 1.452, 8.918], [3.087, 6.818, 4.138], [6.846, 1.078, 11.048], [10.836, 5.991, 9.893], [10.188, 2.061, 2.437], [6.927, 10.23, 1.84], [5.52, 2.242, 4.849], [7.738, 6.33, 2.624], [3.432, 8.479, 6.688], [2.008, 6.844, 8.465], [7.073, 8.779, 4.435], [8.516, 6.596, 8.204], [3.705, 8.246, 10.31], [1.942, 8.349, 1.768], [9.873, 5.468, 5.701], [5.238, 3.164, 7.664]], "Zr": [[5.458, 6.384, 8.626], [2.358, 1.397, 3.188], [10.685, 10.472, 1.906], [1.134, 4.812, 1.702], [3.786, 4.402, 3.082], [4.531, 0.048, 8.764], [9.898, 11.03, 9.635]]}}, "run_times": ["melt and quench on the learned potential PET-MAD-S 1.6 (with VASP's single points, to correct its pressure), 6 runs (100 to 101 atoms): 6,429 to 18,368 s each on 4 vCPUs (AMD EPYC).", "r²SCAN+rVV10 relaxation in VASP, 6 runs (100 to 101 atoms): 475 to 1,329 s each on 16 vCPUs (AMD EPYC, Intel Xeon).", "r²SCAN response to a field in VASP, 4 runs (100 to 101 atoms): 973 to 3,204 s each on 16 vCPUs (AMD EPYC).", "r²SCAN response to a field in VASP (again, by damped steps, as the Born charges had missed their sum rule), 2 runs (100 to 101 atoms): 1,821 to 2,164 s each on 16 vCPUs (AMD EPYC, Intel Xeon).", "r²SCAN+rVV10 force constants in VASP, 4 runs (100 to 101 atoms): 945 to 1,862 s each on 16 vCPUs (AMD EPYC, Intel Xeon).", "r²SCAN+rVV10 elastic constants in VASP, 6 runs (100 to 101 atoms): 1,563 to 3,244 s each on 16 vCPUs (AMD EPYC, Intel Xeon).", "HSE06 levels in VASP, 4 runs (100 to 101 atoms): 204 to 349 s each on 16 vCPUs (AMD EPYC, Intel Xeon).", "r²SCAN optical spectrum in VASP, 4 runs (100 to 101 atoms): 603 to 1,096 s each on 16 vCPUs (AMD EPYC, Intel Xeon)."]}